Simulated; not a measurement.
{"formula": "NbVFe2", "space_group": "P4/mmm", "property": "magnetic ordering temperature, exchange couplings and magnons", "method": {"name": "r²SCAN linear response, with a classical Monte Carlo", "program": "The DFT code and UppASD 6.0.2"}, "notes": ["The spins are turned slightly, with all the electrons free to relax, and the energy is mapped on E = −Σ J e·e over pairs of unit vectors, so a positive J favours parallel spins.", "The Curie–Weiss temperature is much rougher than an ordering temperature, and can have the wrong sign where couplings compete.", "A coupling's neighbours are the number of such pairs that an atom of its first site has, on average.", "The remaining notes are on the crystal's structure and ground state.", "r²SCAN puts the magnetic metals Cr, Fe and Co too low in energy beside many of their compounds, so one that has been made can seem unstable, most of all where that element is among its competing phases.", "r²SCAN can give a metal moments that are too large, or that the real one lacks, and can choose the wrong order."], "caution": "Some of these results are doubtful; see the notes after them.", "structure": {"cell": {"a": 2.959, "c": 6.239}, "sites": [["Nb", "1a", 0, 0, 0], ["V", "1b", 0, 0, 0.5], ["Fe", "2h", 0.5, 0.5, 0.2742]], "relaxed_in": "r²SCAN", "starting_structure": "a calculated one from the Alexandria database"}, "values": {"curie_temperature_K": 1090, "mean_field_temperature_K": 1530, "curie_weiss_temperature_K": -1620, "model_keeps_the_order": true, "magnon_bandwidth_meV": 730, "spin_wave_stiffness_meV_Å2": 1160, "exchange_stiffness_pJ_per_m": 21, "mean_spins_with_what_they_induce_μB": {"V": 1.43, "Fe": 1.92}, "chief_couplings": [{"pair": "V–Fe", "distance_Å": 2.52, "neighbours": 8, "spins": "opposed", "J_meV": -68.2}, {"pair": "V–Fe", "distance_Å": 4.89, "neighbours": 16, "spins": "opposed", "J_meV": -7.4}, {"pair": "Fe–Fe", "distance_Å": 2.82, "neighbours": 1, "spins": "parallel", "J_meV": 8.6}, {"pair": "Fe–Fe", "distance_Å": 2.96, "neighbours": 4, "spins": "parallel", "J_meV": 4.6}, {"pair": "Fe–Fe", "distance_Å": 3.42, "neighbours": 1, "spins": "parallel", "J_meV": 42.9}, {"pair": "Fe–Fe", "distance_Å": 4.09, "neighbours": 4, "spins": "parallel", "J_meV": -14.8}, {"pair": "Fe–Fe", "distance_Å": 4.18, "neighbours": 4, "spins": "parallel", "J_meV": -8.9}, {"pair": "V–V", "distance_Å": 2.96, "neighbours": 4, "spins": "parallel", "J_meV": -16.8}, {"pair": "V–V", "distance_Å": 4.18, "neighbours": 4, "spins": "parallel", "J_meV": -7.5}]}, "ground_state": {"method": "r²SCAN", "program": "dft", "energy_above_hull_meV_per_atom": 103, "magnetic_order": "ferrimagnetic"}, "notes_on_the_results": {"notes": ["In this calculation it is a metal. The moment on Nb (0.36 μB) counts as induced, and not as a spin. Induced moments are by Hirshfeld's partitioning.", "All of one atom's couplings add up to: V +534, Fe +306 meV. In such a sum each counts as positive where it favours this order. The model fades them out between 12 and 24 Å, and each sum is of the faded ones, though the chief couplings are given whole. In the model, parallel spins lie 434 meV per spin above this order, with the structure held.", "In the model this order is stable against every small turn, so no spiral, canting or other order lies lower.", "Couplings that oppose this order cancel 32% of those that favour it. The Monte Carlo's figure is sensitive to errors in that share. In a ferrimagnet the Curie–Weiss temperature describes only the susceptibility far above the transition, and says little about the transition itself.", "The magnons are from linear spin-wave theory without anisotropy. Their stiffness is the geometric mean of three principal values that run from 680 to 1500 meV Å². The higher magnons would be broadened by the electrons' spin flips.", "The response is on a k-mesh of 1,600 points, with a smearing of 0.1 eV.", "A metal's distant couplings converge slowly. In our test on 142 metals of up to 16 atoms, by the force theorem, a k-mesh 1.5 times as fine, with the couplings faded out by 36 Å, changed the mean-field temperature by a median 1%. It changed those stiffnesses and magnon speeds that we would give as values by a median 3%, and one in ten by over 14%, and it reversed the order's stability against small turns in 9 of the metals."]}, "run_times": {"this_property": ["r²SCAN single point (4 atoms, 294 k-points, spin-polarised, light settings): 9 s on 4 vCPUs (Intel Xeon).", "r²SCAN single point with exchange couplings (4 atoms, 1,600 k-points, spin-polarised): 11 min on 4 vCPUs (Intel Xeon).", "UppASD, classical Heisenberg Monte Carlo temperature scan with the model's ground state and spin waves (3 spins and 4,759 couplings per cell, supercells of some thousands of spins): 15 min on 4 vCPUs (AMD EPYC).", "Together these used 1.7 vCPU-hours."]}}